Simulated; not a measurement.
{"formula": "Ti2TaW", "space_group": "Imma", "property": "relaxed structure and formation energy", "method": {"name": "r²SCAN", "program": "dft", "known_error": "On alloys and other crystals with few anions or none in our tests, it missed measured formation enthalpies by 0.05 eV per atom and volumes by 1.5% on average. Its competing phases and elements may have used any of our builds. Put on one zero, their energies agreed within 0.13 meV per atom in nine of ten, but about one magnetic run in fifty ended in another state."}, "notes": ["A learned potential took the relaxation's first steps, and DFT finished it. No distortion of lower symmetry was looked for, except any that an order of spins or orbitals brings, so the crystal may be unstable against one.", "The values with spin–orbit coupling rest on a further run, with no atom moved and the spins started along c. All the others leave it out.", "The hull is built from a list of measured and predicted phases of these elements, in the same method. Most of those were relaxed by a learned potential and then loosely by DFT, which in a few left the potential's cell as it was.", "In our tests the cohesive energies of 22 transition metals missed by 0.4 eV per atom on average, and a compound carries its elements' errors in proportion.", "The states at the Fermi level are averaged over about 0.1 eV.", "A label such as Ti1 counts that element's sites, in the structure's order.", "The formation energy is relative to ω-Ti (lower in r²SCAN than its usual form), bcc Ta and bcc W.", "Our list of phases has no other structure of this formula, so none was compared.", "r²SCAN can give a metal moments that are too large, or that the real one lacks, and can choose the wrong order."], "caution": "Some of these results are doubtful; see the notes after them.", "values": {"formation_energy_eV_per_atom": 0.053, "energy_above_hull_meV_per_atom": 106, "cohesive_energy_eV_per_atom": 6.27, "band_gap_eV": 0.0, "states_at_fermi_level_per_eV_per_atom": 1.29, "unenhanced_sommerfeld_coefficient_mJ_per_K2_per_mol_of_atoms": 3.04, "density_g_per_cm3": 11.23, "volume_Å3_per_atom": 17.03, "magnetic_order": "ferromagnetic", "kind_of_order_is_decided_in_this_method": false, "net_moment_μB_per_formula_unit": 1.4, "formation_energy_with_spin_orbit_eV_per_atom": 0.057, "band_gap_with_spin_orbit_eV": 0.0, "states_at_fermi_level_with_spin_orbit_per_eV_per_atom": 1.29, "dimensions_of_bonding": 3, "is_polar": false, "nearest_neighbours_Å": {"Ta–W": 2.74, "Ti–W": 2.77, "Ti–Ta": 2.79}, "neighbours": {"Ti1": "3 W (2 at 2.77 and 1 at 3.41 Å), 3 Ta (2 at 2.79 and 1 at 3.12 Å) and 8 Ti (4 at 2.92 and 4 at 3.23 Å)", "Ti2": "3 Ta (2 at 2.79 and 1 at 3.38 Å), 3 W (2 at 2.81 and 1 at 3.15 Å) and 8 Ti (2 at 2.87, 2 at 2.92 and 4 at 3.23 Å)", "Ta": "6 W (2 at 2.74 and 4 at 3.23 Å), 2 Ta at 2.76 Å and 6 Ti (4 at 2.79, 1 at 3.12 and 1 at 3.38 Å)", "W": "6 Ta (2 at 2.74 and 4 at 3.23 Å), 2 W at 2.76 Å and 6 Ti (4 at 2.77 to 2.81 and 2 at 3.15 to 3.41 Å)"}, "lowest_mixture_of_other_formulas": [{"formula": "TaW", "space_group": "Imma", "share_of_atoms": 0.5, "formation_energy_eV_per_atom": -0.107, "structure_is_from": "OQMD"}, {"formula": "Ti", "share_of_atoms": 0.5}], "energy_above_that_mixture_meV_per_atom": 106}, "structure": {"cell": {"a": 4.541, "b": 4.594, "c": 13.061}, "sites": [["Ti", "4e", 0, 0.25, 0.1799], ["Ti", "4e", 0, 0.25, 0.6825], ["Ta", "4e", 0, 0.25, 0.9412], ["W", "4e", 0, 0.25, 0.4412]], "relaxed_in": "r²SCAN", "before_relaxation": {"source": "a calculated one from the Alexandria database", "space_group": "C2/m", "cell": {"a": 13.839, "b": 4.58, "c": 4.561, "beta": 109.03}, "sites": [["Ti", "4i", 0.0675, 0, 0.329], ["Ti", "4i", 0.4311, 0, 0.1936], ["Ta", "4i", 0.1891, 0, 0.9409], ["W", "4i", 0.3093, 0, 0.5605]]}}, "notes_on_the_results": {"notes": ["The crystal's relaxation began in space group C2/m with 8 atoms in the primitive cell, and ended within 0.03 Å of the higher symmetry of space group Imma.", "The magnetic order is undecided, since the lowest states are too close to rank with confidence."]}, "run_times": {"relaxation_and_ground_state": ["The learned potential PET-MAD, first guess at the structure, which DFT may not use (8 atoms): 9 s on 4 vCPUs (AMD EPYC).", "r²SCAN single point, 9 runs (8 atoms): from 10 s (240 k-points, light settings) to 57 s (240 k-points, spin-polarised, light settings) on 4 vCPUs (Intel Xeon), summing to 4.5 min.", "r²SCAN single point, 16 runs (spin-polarised): from 9 s to 33 s (both of those: 16 atoms, 120 k-points, light settings) on 16 vCPUs, summing to 4.7 min.", "r²SCAN relaxation, 9 runs: from 12 s (8 atoms, 256 k-points, 8 steps) to 2.4 min (8 atoms, 720 k-points, spin-polarised, 6 steps) on 16 vCPUs, summing to 7.9 min.", "r²SCAN single point (8 atoms, 240 k-points, spin-polarised, light settings): 3.0 min on 4 vCPUs (Intel Xeon).", "r²SCAN single point, 3 runs (16 atoms, 120 k-points, spin-polarised, light settings): 38 to 54 s each on 16 vCPUs (AMD EPYC), summing to 2.2 min.", "r²SCAN single point with band energies (8 atoms, 720 k-points, bands at 258 k-points, spin-polarised): 17 s on 16 vCPUs (AMD EPYC).", "r²SCAN single point with density of states (8 atoms, 147 k-points, 1,176-point k-mesh for the density of states, spin-polarised): 13 s on 16 vCPUs (AMD EPYC).", "r²SCAN+SOC single point with density of states (8 atoms, 147 k-points, 1,176-point k-mesh for the density of states): 19 s on 16 vCPUs (AMD EPYC).", "Together these used 4.7 vCPU-hours."]}}